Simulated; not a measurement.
{"formula": "CaNi2Sn", "space_group": "P6_3/mmc", "property": "electric field gradients and quadrupole couplings", "method": {"name": "r²SCAN", "program": "our DFT code", "known_error": "In our tests on 74 crystals, 83 quadrupole couplings of various elements lay typically 10% from the measured ones, and within 25% four times in five, though small ones can be far off."}, "notes": ["The gradients are for atoms at rest. Vzz is the tensor's principal value of largest size. A coupling is the size of eQVzz/h, for the isotope's tabulated quadrupole moment Q (Stone, IAEA, INDC(NDS)-0833, 2021).", "Spin–orbit coupling is left out, which can move the gradients at and beside Sn. In our tests it moved some heavy elements' by next to nothing, and Bi's in Bi₂Se₃ by over half.", "The gradient at Ni is less sure than the known error says. In our repeats of gradients over 0.3 × 10²¹ V/m² that passed our other checks, our DFT code's and VASP's sizes differed by over a quarter at 17 of 48 sites of Ni and 12 of 44 of Ir, against 4% of all others."], "caution": "Some of these results are doubtful; see the notes after them.", "values": {"sites": {"Ca": {"Vzz_1e21_V_per_m2": -3.67, "asymmetry": 0.0, "Vzz_axis": "along c (towards a neighbouring Ni)", "isotope": "43Ca", "quadrupole_coupling_size_MHz": 3.62, "highest_NQR_line_MHz": 0.775}, "Ni": {"Vzz_1e21_V_per_m2": 2.94, "asymmetry": 0.0, "isotope": "61Ni", "quadrupole_coupling_size_MHz": 11.5, "highest_NQR_line_MHz": 5.75}, "Sn": {"Vzz_1e21_V_per_m2": 23.3, "asymmetry": 0.0}}}, "structure": {"cell": {"a": 4.312, "c": 9.791}, "sites": [["Ca", "2c", "1/3", "2/3", 0.25], ["Ni", "4f", "1/3", "2/3", 0.5365], ["Sn", "2a", 0, 0, 0]], "relaxed_in": "r²SCAN", "starting_structure": "a calculated one from the Alexandria database"}, "ground_state": {"method": "r²SCAN", "program": "our DFT code", "energy_above_hull_meV_per_atom": 46, "magnetic_order": "none"}, "notes_on_the_results": {"notes": ["At Ni and Sn, a coarser mesh of k-points may change the gradient by up to a quarter, or by 0.04 × 10²¹ V/m² where it is small."]}, "run_times": {"this_property": ["Our DFT code, r²SCAN single point with electric field gradients (8 atoms, 3,249 k-points): 8 s on 16 vCPUs (AMD EPYC).", "Our DFT code, r²SCAN single point with electric field gradients (8 atoms, 1,575 k-points): 17 s on 4 vCPUs (AMD EPYC).", "Together these used 3.3 vCPU-minutes."]}}